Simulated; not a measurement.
{"formula": "BiMg2IrO8", "space_group": "Cmmm", "property": "band gap", "method": {"name": "HSE06, without phonons or spin–orbit coupling, but for the values that name the coupling", "program": "dft", "known_error": "We have no test on such crystals, and in our tests on nine compounds of Pd, Pt or Ir without moments, none an oxide, fluoride or chloride, HSE06 missed the measured gap by 0.3 eV on average, either way."}, "notes": ["In our tests on eight semiconductors of Ru or Ir, HSE06's gaps were 0.3 eV wider than measured on average, and r²SCAN's were the nearer in six.", "HSE06's band edges were sought on its k-mesh, at points where the ground state's bands lie at or near their edges, and where its own levels pointed to a narrower gap. So a place that symmetry doesn't fix is usually taken from those bands, and is only rough.", "The change that spin–orbit coupling makes to the gap is from HSE06 made self-consistent with it.", "Coordinates of k are in the reciprocal axes of the conventional cell."], "caution": "The crystal's structure or ground state is in some doubt; see the notes after the results.", "values": {"band_gap_eV": 0.49, "gap_type": "indirect", "valence_top_at": "near k = (0.5, 0.01, 0)", "conduction_bottom_at": "zone-boundary point k = (0, 1, 0.5)", "least_direct_gap_eV": 1.09, "least_direct_gap_at": "near k = (0.59, 0.14, 0.05)", "band_gap_with_spin_orbit_eV": 0.61, "least_direct_gap_with_spin_orbit_eV": 1.12}, "structure": {"cell": {"a": 6.496, "b": 6.665, "c": 6.417}, "sites": [["Bi", "2a", 0, 0, 0], ["Mg", "4l", 0, 0.5, 0.2494], ["Ir", "2d", 0, 0, 0.5], ["O", "4g", 0.3101, 0, 0], ["O", "4h", 0.2791, 0, 0.5], ["O", "8n", 0, 0.1932, 0.2766]], "relaxed_in": "r²SCAN", "starting_structure": "a calculated one from the Alexandria database"}, "ground_state": {"method": "r²SCAN", "program": "dft", "energy_above_hull_meV_per_atom": 62, "band_gap_eV": 0.0, "band_gap_with_spin_orbit_eV": 0.0, "magnetic_order": "none"}, "notes_on_the_results": {"notes": ["The remaining notes are on the crystal's structure and ground state.", "The ground state's bands, in r²SCAN, touch or overlap only slightly, and that functional can close a real gap."]}, "run_times": {"this_property": ["HSE06 single point with band energies (12 atoms, 108 k-points, bands at 5 k-points): 24 s on 16 vCPUs (AMD EPYC).", "HSE06 single point (12 atoms, 108 k-points): 33 s on 16 vCPUs (AMD EPYC).", "HSE06+SOC single point with band energies (12 atoms, 108 k-points, bands at 3 k-points): 3.8 min on 16 vCPUs (AMD EPYC).", "Together these used 76 vCPU-minutes."]}}